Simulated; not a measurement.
{"series": "WOI* → WI* + O*, on the clean faces of conductors", "what_changes": "the face", "about": "These values are gathered from the members' own records, and the series may have further members that aren't given here. A pair of members is compared in the methods that have both. The methods disagree on it if two put it in opposite orders, each by more than any stated margin, and it's otherwise too close to tell if one is within that margin. Signs are counted likewise. A percentage is null where the mean size is within the margin. Agreement between methods doesn't show that they're right.", "quantities": [{"quantity": "the reaction's energy, in eV", "methods_and_checks": ["Plane-wave PAW DFT. rev-vdW-DF2 made the structures and vibrations, from starts that learned potentials proposed, and r²SCAN+rVV10, optB88-vdW and RPBE are single points on those structures. optB88-vdW is close kin to rev-vdW-DF2, so their agreement shows little, and RPBE has no dispersion, so it binds large fragments too weakly. A star marks what is adsorbed. Each fragment is alone in its cell on a clean face, where a film that grows is crowded and rough. Energies are electronic, with no zero-point energy unless they say so. Against 9 binding energies of H, O and small molecules on Ru, Rh and Ir, derived from measurements, the mean absolute error was 0.33 eV (29% of the mean size) in rev-vdW-DF2, 0.49 (43%) in r²SCAN+rVV10, 0.33 (29%) in optB88-vdW and 0.29 (25%) in RPBE. In rev-vdW-DF2, all of them were too strong. RPBE's error is mostly that of NH₃ and two alkanes, which it binds too weakly or not at all. In rev-vdW-DF2, 7 differences between them of over 0.2 eV (0.61 on average) were 25% off, and 100% had the right sign. So rev-vdW-DF2 missed our pass mark (0.2 eV and 25%, with differences under 50% off and 85% right in sign). Trends between faces are barely tested. No measured case had a halogen, a precursor or a large ligand, or was on Mo or a compound. In all 26 whole reactions that were checked against tabulated enthalpies (of metal halides, carbonyls and RuO₄), all four methods put the way from the gaseous precursor to the film too far uphill, by a mean 1.6 to 1.9 eV a molecule (47% to 57% of the mean size). Their spread doesn't show this error, and how it's shared among the steps is unknown."], "members": [{"member": "W(110)", "note": "WI* has a pose 0.33 eV lower in rev-vdW-DF2 that counts as broken, though its W–I distance is only 3.58 Å, so its energy depends on where a bond is taken to end.", "rev-vdW-DF2": 0.26, "r²SCAN+rVV10": 0.13, "optB88-vdW": 0.25, "RPBE": 0.1}, {"member": "tetragonal WSi₂(112)", "note": "O* moves distant atoms of the slab by up to 0.49 Å, so its energy may include a change of the face itself.", "rev-vdW-DF2": 0.07, "r²SCAN+rVV10": 0.03, "optB88-vdW": 0.05, "RPBE": 0.06}], "agreement": {"margin": 0.05, "all methods but RPBE": {"on_each_member's_sign": {"agree": 1, "disagree": 0, "too_close_to_tell": 1}, "on_each_pair's_order": {"agree": 1, "disagree": 0}}, "all methods": {"on_each_member's_sign": {"agree": 1, "disagree": 0, "too_close_to_tell": 1}, "on_each_pair's_order": {"agree": 0, "disagree": 0, "too_close_to_tell": 1}}, "r²SCAN+rVV10 against rev-vdW-DF2": {"on_each_member's_sign": {"agree": 1, "disagree": 0, "too_close_to_tell": 1}, "on_each_pair's_order": {"agree": 1, "disagree": 0}, "mean_difference": -0.085, "mean_absolute_difference_as_percent_of_the_mean_size": 51.5, "mean_absolute_difference_in_changes_between_members_as_percent_of_their_mean_size": 47.4}, "optB88-vdW against rev-vdW-DF2": {"on_each_member's_sign": {"agree": 1, "disagree": 0, "too_close_to_tell": 1}, "on_each_pair's_order": {"agree": 1, "disagree": 0}, "mean_difference": -0.015, "mean_absolute_difference_as_percent_of_the_mean_size": 9.1, "mean_absolute_difference_in_changes_between_members_as_percent_of_their_mean_size": 5.3}, "RPBE against rev-vdW-DF2": {"on_each_member's_sign": {"agree": 2, "disagree": 0}, "on_each_pair's_order": {"agree": 0, "disagree": 0, "too_close_to_tell": 1}, "mean_difference": -0.085, "mean_absolute_difference_as_percent_of_the_mean_size": 51.5, "mean_absolute_difference_in_changes_between_members_as_percent_of_their_mean_size": 78.9}}}, {"quantity": "the barrier, as the rise from the reactants to the highest of them, the top and the products, in eV", "methods_and_checks": ["Plane-wave PAW DFT. rev-vdW-DF2 made the structures and vibrations, from starts that learned potentials proposed, and r²SCAN+rVV10, optB88-vdW and RPBE are single points on those structures. optB88-vdW is close kin to rev-vdW-DF2, so their agreement shows little, and RPBE has no dispersion, so it binds large fragments too weakly. A star marks what is adsorbed. Each fragment is alone in its cell on a clean face, where a film that grows is crowded and rough. Energies are electronic, with no zero-point energy unless they say so. Against 15 barriers of small molecules on Ru, Rh, Ir and NiAl, derived from measurements (three are those of functionals that match molecular beams, one of them RPBE), the mean absolute error was 0.41 eV (46% of the mean size) in rev-vdW-DF2, 0.50 (55%) in r²SCAN+rVV10, 0.35 (39%) in optB88-vdW and 0.16 (18%) in RPBE. On average rev-vdW-DF2 put the 7 from the gas 0.56 eV (77%) too low, the 5 splittings on the surface 0.29 eV (31%) too low and the 3 recombinations 0.28 eV (22%) too high. In rev-vdW-DF2, 29 differences between them of over 0.2 eV (0.87 on average) were 58% off, and 86% had the right sign. So rev-vdW-DF2 missed our pass mark (0.2 eV and 25%, with differences under 50% off and 85% right in sign). RPBE met it. Trends between faces are barely tested. No measured case had a halogen, a precursor or a large ligand, or was on Mo or a silicide. In all 26 whole reactions that were checked against tabulated enthalpies (of metal halides, carbonyls and RuO₄), all four methods put the way from the gaseous precursor to the film too far uphill, by a mean 1.6 to 1.9 eV a molecule (47% to 57% of the mean size). Their spread doesn't show this error, and how it's shared among the steps is unknown."], "members": [{"member": "W(110)", "note": "WI* has a pose 0.33 eV lower in rev-vdW-DF2 that counts as broken, though its W–I distance is only 3.58 Å, so its energy depends on where a bond is taken to end. The minimum just after the top lies 0.29 eV below the products apart, so the way back from there is that much higher.", "rev-vdW-DF2": 0.81, "r²SCAN+rVV10": 0.73, "optB88-vdW": 0.86, "RPBE": 1.06}, {"member": "tetragonal WSi₂(112)", "note": "O* moves distant atoms of the slab by up to 0.49 Å, so its energy may include a change of the face itself. On a rigid slab the saddle has no imaginary mode, so its lowest one is left out of the rates. ", "rev-vdW-DF2": 1.15, "r²SCAN+rVV10": 1.28, "optB88-vdW": 1.13, "RPBE": 1.19}], "agreement": {"margin": 0.05, "all methods but RPBE": {"on_each_member's_sign": {"agree": 2, "disagree": 0}, "on_each_pair's_order": {"agree": 1, "disagree": 0}}, "all methods": {"on_each_member's_sign": {"agree": 2, "disagree": 0}, "on_each_pair's_order": {"agree": 1, "disagree": 0}}, "r²SCAN+rVV10 against rev-vdW-DF2": {"on_each_member's_sign": {"agree": 2, "disagree": 0}, "on_each_pair's_order": {"agree": 1, "disagree": 0}, "mean_difference": 0.025, "mean_absolute_difference_as_percent_of_the_mean_size": 10.7, "mean_absolute_difference_in_changes_between_members_as_percent_of_their_mean_size": 61.8}, "optB88-vdW against rev-vdW-DF2": {"on_each_member's_sign": {"agree": 2, "disagree": 0}, "on_each_pair's_order": {"agree": 1, "disagree": 0}, "mean_difference": 0.015, "mean_absolute_difference_as_percent_of_the_mean_size": 3.6, "mean_absolute_difference_in_changes_between_members_as_percent_of_their_mean_size": 20.6}, "RPBE against rev-vdW-DF2": {"on_each_member's_sign": {"agree": 2, "disagree": 0}, "on_each_pair's_order": {"agree": 1, "disagree": 0}, "mean_difference": 0.145, "mean_absolute_difference_as_percent_of_the_mean_size": 14.8, "mean_absolute_difference_in_changes_between_members_as_percent_of_their_mean_size": 61.8}}}]}